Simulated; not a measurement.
{"formula": "Pr2ThS5", "space_group": "Pnma", "property": "lattice thermal conductivity", "of": {"temperature_K": 600}, "method": {"name": "the phonons' Boltzmann equation with three-phonon, four-phonon and isotope scattering, and wave-like tunnelling between branches, on forces from r²SCAN", "program": "Our DFT code, phono3py 4.13 and FourPhonon 1.3, with our own scripts for the force constants", "known_error": "In our test of r²SCAN near 300 K on 7 crystals with such strongly damped phonons, it was typically a factor of 1.4 from the measured value, and mostly too low."}, "notes": ["The crystal is taken as perfectly ordered, and any mixing of its elements on one kind of site, as in a solid solution, would usually lower the conductivity, and greatly if their masses differ widely.", "The conductivity is a mean over directions, for the perfect lattice as it is at 0 K, whether or not that survives to this temperature.", "The force constants were fitted to the forces in 46 randomly displaced supercells, with Born charges found by perturbation theory in our DFT code with r²SCAN.", "The strongest bonds set the cubic forces' share, which says little of a loosely held atom.", "The carriers' medians are weighted by the heat that each mode carries, and that of the free path needn't be the product of the other two. These medians follow whichever modes still carry the heat, so more scattering can raise them.", "Branches are counted from the lowest at each wavevector.", "The phonons' mesh has 175 wavevectors, and a listed mode's share of the heat is that of all its equivalent wavevectors together. The modes nearest Γ also stand for the longer waves that the mesh misses, so their shares, and those of the lowest frequencies, depend on the mesh.", "Tunnelling between branches is in the conductivity, and is left out of the shares of the heat and of the medians.", "The 4f levels of Pr, which scatter phonons and hold heat in a real crystal, are left out.", "Wavevectors q are in the reciprocal axes of the conventional cell.", "The vibrations are calculated without spin–orbit coupling, which can shift them with such heavy atoms.", "Our tests of these vibrations against measurement had no crystal with a partly filled 4f shell in the core.", "The remaining notes are on the crystal's structure and ground state.", "Pr is calculated as trivalent, with its 4f electrons held in the core, so their moment and levels are left out. Its PAW file is pslibrary's, regenerated with an added f projector that was set by agreement with VASP.", "The gap in r²SCAN is typically 20 to 30% too narrow, by our tests.", "The ground state's values with spin–orbit coupling are our DFT code's without it, plus the changes that VASP finds in r²SCAN, since our DFT code can't add it with our PAW files that hold 4f electrons in the core."], "caution": "Some of these results are doubtful; see the notes after them.", "values": {"conductivity_W_per_m_K": 1.3, "conductivity_by_axis_W_per_m_K": {"a": 1.1, "b": 1.5, "c": 1.3}, "isotopically_pure_conductivity_W_per_m_K": 1.3, "conductivity_in_100_nm_grains_W_per_m_K": 1.1, "conductivity_by_axis_within_one_100_nm_grain_W_per_m_K": {"a": 0.93, "b": 1.2, "c": 1.1}, "frequency_below_which_heat_is_carried_in_100_nm_grains_cm-1": {"50%": 45, "90%": 116}, "percent_of_heat_by_the_lowest_three_branches_in_100_nm_grains": 66, "lattice_thermal_diffusivity_mm2_per_s": 0.78, "isochoric_heat_capacity_MJ_per_m3_K": 1.69, "heat_carriers": {"median_free_path_nm": 20, "median_speed_km_per_s": 2.3, "median_lifetime_ps": 7.3, "percent_of_heat_capacity_that_carries_half_the_heat": 0.5}, "frequency_below_which_heat_is_carried_cm-1": {"50%": 40, "90%": 100}, "percent_of_heat_by_frequency_cm-1": {"0 to 20": 8, "20 to 40": 44, "40 to 60": 27, "60 to 80": 5, "80 to 100": 6, "100 to 120": 3, "120 to 140": 2, "over 140": 5}, "percent_of_heat_by_branch": {"1": 26, "2": 22, "3": 24, "4": 3, "5": 3, "6": 0, "7 to 96": 20}, "modes_that_carry_the_most_heat": [{"branch": 3, "at": "q = (0, 1/5, 0)", "equivalent_wavevectors": 2, "frequency_cm-1": 40, "speed_km_per_s": 4.7, "lifetime_ps": 16, "percent_of_heat": 5.1}, {"branch": 3, "at": "q = (1/5, 0, 0)", "equivalent_wavevectors": 2, "frequency_cm-1": 23, "speed_km_per_s": 4.0, "lifetime_ps": 25, "percent_of_heat": 3.6}, {"branch": 3, "at": "q = (0, 0, 1/7)", "equivalent_wavevectors": 2, "frequency_cm-1": 29, "speed_km_per_s": 4.5, "lifetime_ps": 16, "percent_of_heat": 3.3}, {"branch": 3, "at": "q = (1/5, 1/5, 0)", "equivalent_wavevectors": 4, "frequency_cm-1": 46, "speed_km_per_s": 4.4, "lifetime_ps": 7.3, "percent_of_heat": 3.0}, {"branch": 3, "at": "q = (1/5, 0, 1/7)", "equivalent_wavevectors": 4, "frequency_cm-1": 37, "speed_km_per_s": 4.0, "lifetime_ps": 10, "percent_of_heat": 2.9}, {"branch": 2, "at": "q = (1/5, 1/5, 1/7)", "equivalent_wavevectors": 8, "frequency_cm-1": 30, "speed_km_per_s": 2.4, "lifetime_ps": 13, "percent_of_heat": 2.9}, {"branch": 2, "at": "q = (0, 1/5, 1/7)", "equivalent_wavevectors": 4, "frequency_cm-1": 27, "speed_km_per_s": 2.5, "lifetime_ps": 19, "percent_of_heat": 2.6}, {"branch": 1, "at": "q = (0, 0, 1/7)", "equivalent_wavevectors": 2, "frequency_cm-1": 16, "speed_km_per_s": 2.5, "lifetime_ps": 36, "percent_of_heat": 2.4}], "heat_capacity_weighted_anharmonic_linewidth_percent_of_frequency": 4.8, "cubic_forces_at_classical_thermal_displacements_percent_of_harmonic": 23, "four_phonon_percent_of_heat_carrying_phonons_scattering": 7, "tunnelling_percent_of_conductivity": 23}, "structure": {"cell": {"a": 12.16, "b": 8.294, "c": 7.618}, "sites": [["Pr", "8d", 0.1777, 0.0001, 0.0191], ["Th", "4c", 0.4913, 0.25, 0.0741], ["S", "4c", 0.2157, 0.25, 0.3005], ["S", "4c", 0.3138, 0.25, 0.8279], ["S", "4c", 0.4985, 0.25, 0.4566], ["S", "8d", 0.0996, 0.0415, 0.661]], "relaxed_in": "r²SCAN", "starting_structure": "a calculated one from the Materials Project"}, "ground_state": {"method": "r²SCAN", "program": "our DFT code", "energy_above_hull_meV_per_atom": 0, "magnetic_order_without_4f_moments": "none"}, "notes_on_the_results": {"notes": ["The conductivity would be 6% higher without four-phonon scattering, and unchanged in the relaxation-time approximation.", "Our own correction for the longest sound waves, which phono3py's mesh samples poorly, gives 14% of the conductivity.", "The grains' walls are taken to scatter every phonon. The conductivity in grains includes 0.30 W/(m K) of tunnelling, which was calculated again with the walls' scattering added to the modes' widths. The values by axis within one grain include tunnelling.", "Tunnelling isn't calculated again for the mean values without four-phonon scattering and with one isotope of each element, but is held at 0.30 W/(m K).", "By the fitted force constants, the lowest optical mode at Γ is 59 cm⁻¹, moving the atoms mostly along b, with 45% of its kinetic energy on Pr, 40% on Th and 15% on S; and the lowest mode of the waves that double the cell, at q = (1/2, 0, 0), is 34 cm⁻¹, moving the atoms mostly along c, with 45% of its kinetic energy on Pr, 35% on Th and 21% on S. Under 40 cm⁻¹ the fit can be off by tens of cm⁻¹, and can hide a weak instability. A mode can be low because its atoms are heavy, so these shares needn't show which atom is held most loosely.", "At 600 K its phonons are strongly damped. Heat then also shifts their frequencies, which is left out, and can change the value by a third or more.", "A separate calculation of its harmonic spectrum, by frozen waves, found no imaginary mode at its own wavevectors."]}, "run_times": {"this_property": ["Drawing of randomly displaced supercells: 2 s on 4 vCPUs (AMD EPYC).", "Our DFT code, r²SCAN single point, 50 runs: from 21 s (96 atoms, 4 k-points) to 3.4 min (160 atoms, 2×2×2 k-mesh) on 16 vCPUs, summing to 45 min.", "Our DFT code, r²SCAN DFPT permittivity and Born charges with their ground state (32 atoms, 24 k-points, 144-point k-mesh for the field's response in a reduced basis): 8.3 min on 16 vCPUs (Intel Xeon).", "phono3py and FourPhonon, phonon Boltzmann transport with three-phonon scattering and randomly sampled four-phonon processes, after a fit of force constants to given forces (32 atoms, 175 three-phonon q-points): 7.2 min on 16 vCPUs (AMD EPYC).", "Together these used 16 vCPU-hours."]}}